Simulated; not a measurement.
{"formula": "CeSiO4", "space_group": "I4_1/amd", "property": "spin–orbit splittings at the band edges", "method": {"name": "r²SCAN with spin–orbit coupling", "program": "dft", "known_error": "In our tests on 11 semiconductors with no atom heavier than tellurium, r²SCAN's split-off energies were typically 5% under the measured ones (in Carrier and Wei, arXiv:cond-mat/0403409), while its gaps are usually too narrow, and its spin splittings have had only one test against measurement (Sakano et al., arXiv:1205.3005)."}, "notes": ["The bands, and so the gap, were made self-consistent with spin–orbit coupling, with no atom moved.", "The crystal has an inversion, which with time reversal keeps every level twofold, so no band's spins are split.", "Coordinates of k are in the reciprocal axes of the conventional cell.", "The remaining notes are on the crystal's structure and ground state.", "The gap in r²SCAN is typically 20 to 30% too narrow, by our tests."], "structure": {"origin_choice": 2, "cell": {"a": 6.996, "c": 6.234}, "sites": [["Ce", "4a", 0, 0.75, 0.125], ["Si", "4b", 0, 0.25, 0.375], ["O", "16h", 0, 0.0712, 0.2066]], "relaxed_in": "r²SCAN", "starting_structure": "a measured one from the Crystallography Open Database"}, "values": {"r²SCAN_gap_without_the_coupling_eV": 1.85, "r²SCAN_gap_with_the_coupling_eV": 1.74, "valence_top_at": "near k = (0, 0, 0.17)", "conduction_bottom_at": "near k = (0, 0, 0.75)", "valence_spin_splitting_meV": 0, "valence_spin_splitting_coefficient_α_eV_Å": 0, "conduction_spin_splitting_meV": 0, "conduction_spin_splitting_coefficient_α_eV_Å": 0}, "ground_state": {"method": "r²SCAN", "program": "dft", "energy_above_hull_meV_per_atom": 22, "magnetic_order": "none"}, "notes_on_the_results": {"notes": ["Without the coupling, neither edge is a threefold level that lies clear of the other bands, so no split-off energy is given."]}, "run_times": {"this_property": ["r²SCAN+SOC single point with band energies (12 atoms, 4×4×4 k-mesh, with a search for the band edges over many further k-points): 45 s on 16 vCPUs (AMD EPYC)."]}}